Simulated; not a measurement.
{"defect": "a vacancy of O", "place": "1.0 Å into the β-Ga₂O₃ from interface 1, β-Ga₂O₃(-201) under amorphous SiO₂", "stack": "amorphous SiO₂ on β-Ga₂O₃(-201)", "series": ["the O vacancy in a stack of amorphous SiO₂ on β-Ga₂O₃(-201), by its depth at interface 1, β-Ga₂O₃(-201) under amorphous SiO₂"], "model": "The clean cell has 249 atoms and is 10.6 × 10.6 Å in the plane. It repeats 14 Å of β-Ga₂O₃ and 13 Å of amorphous SiO₂, with no vacuum. The periodic stack has 14 Å of β-Ga₂O₃(-201), at its own lattice, and 13 Å of amorphous SiO₂, with two abrupt interfaces and no hydrogen. The glass was melted and quenched between the crystal's faces, with springs to keep the crystal whole, on the learned potential NEP89, and then annealed on the learned potential PET-MAD, while a restraint kept the layers from polarising along the normal. This one was chosen from 8 that r²SCAN relaxed, by their energies, gaps, built-in fields and odd coordinations. r²SCAN aged it by keeping whichever of 210 local disturbances lowered it, and relaxed its atoms and its period. In r²SCAN its highest filled orbital is a tail state, mostly on one O atom. It is one model of many possible local structures. In HSE06 the clean stack has filled states on O up to 0.4 eV over the crystal's valence edge, which can take a hole from a defect.", "method": "Plane-wave PAW DFT in our DFT code, with waves that fade out about a cutoff of 510 eV and end at 561, the one k-point (¼, ¼, ¼) and 0.01 eV of Gaussian smearing. The meta-GGA r²SCAN and the screened hybrid HSE06 each relaxed all the atoms, at a fixed lattice. The learned potential PET-MAD, which knows no charge, relaxed 52 starts near this site and proposed 14 forms. Rough neutral single points, and then the relaxed states' orbitals, suggested which charges could be stable with the Fermi level between about -0.9 and 5.8 eV on HSE06's scale below. No charge past ±4 was tried, nor past ±2 in a cell that differs from the clean one only by an O atom or an added H. r²SCAN relaxed the likeliest forms, and some that were built by rule, with the charge +2, +1 or 0. In each charge that it held, it also relaxed any new form among the lowest two that another learned potential found from those forms and 32 or more distortions. That search had two rounds, whose starts and forms are counted together, repeats included. The second had more and other distortions, and handed up to twice as many forms to r²SCAN. In the end, in the model of the images, one Gaussian and its dipole were replaced, unless that gave a lower energy, by three Gaussian charges of either sign, at the defect's centre and 4 Å above and below it, which add up to its own and are fitted to the far atoms' potential. The forms were then ranked again. HSE06 relaxed the lowest of them and further starts, with the charge +2, +1 or 0. Each charge's lowest state was then solved again, in every functional, with a free spin and a search for lower electronic states. A charge counts only if it stays at the defect. Its periodic images are removed by this study's own solution of Komsa and Pasquarello's model, with a Gaussian charge and a fitted dipole between layers of calculated permittivity, lined up at the far atoms. As a check, HSE06 relaxed each state again in a cell of twice the area, without that search. A layer's band edges are calculated apart, in the same functional on a k-mesh, and lined up by the potential at its inner atoms. They are the bulk material's, and lack a thin layer's confinement, though a monolayer's are those of the lone sheet. A crystal's have r²SCAN's shift from spin–orbit coupling, which nothing else has, and a glass's lie in the tails of its bands. No energy has vibrations or temperature.", "known_errors": "Against 10 measured levels of dangling bonds at Si and SiC under SiO₂, HSE06 was 0.58 eV off on average (28% of the gap). That failed our check, as it did no better between like cases than predicting no change. On Si its +1/0 levels were on average 0.31 eV too low (28%), and its 0/−1 levels 0.13 eV too high (12%). On SiC those of a C adatom over a second-layer C, which may not be the measured centre, were 2.01 eV too high (62%). Against 46 measured levels of main-group defects in bulk crystals, placed in the middle of such stacks' channels, HSE06 gave a value for 43, and was 0.13 eV off on average (7% of the gap). That missed our marks, but beat predicting no change between like cases. Against 24 measured levels of transition metals placed likewise, HSE06 was 0.18 eV off on average (13% of the gap). That passed our check. Against 9 measured levels in insulators, which are less surely assigned, HSE06 gave a value for 7, and was 0.54 eV off on average (8% of the insulator's calculated gap), mostly too low. That missed our marks, but beat predicting no change between like cases. Against 36 measured valence offsets at insulators, HSE06 was 0.73 eV off on average (36% of their size), mostly too low. That missed our marks, but beat predicting no change between like cases. HSE06's isotropic hyperfine couplings were a median of 22% from 9 measured ones. That missed our marks, but beat predicting no change between like cases. This stack's HSE06 barrier for holes from β-Ga₂O₃ into amorphous SiO₂, as a mean over its interfaces, is 0.39 eV (39%) under the median of 3 laboratories' measurements, which span 0.8 eV. A 4×4 k-mesh moved r²SCAN's formation energies of seven defects by up to 0.03 eV (about 1%) in a stack on Si that is 12 Å wide, and a Si vacancy's by 0.18 eV (about 5%) in one of 11 Å. The search for forms had one round unless the method says two, and it can miss a lower one, above all in a glass. After one round, a harder search put some charge over 0.1 eV lower in r²SCAN in 18 of 70 random defects, by 0.55 eV on average (19% of those formation energies) and up to 1.3. After two, a third round did so in 8 of 50 others, by 0.47 eV on average (23% of those formation energies) and up to 1.0. A state with fewer than two unpaired electrons had our DFT code's light search for lower electronic states, and its standard one lowered none of 180 such states. In 139 defects, VASP's r²SCAN levels on the same structures differed by 0.02 eV on average (0.8% of the first layer's HSE06 gap).", "conventions": "Edges, levels and orbitals count from each functional's own valence edge of β-Ga₂O₃, where that layer comes nearest to the defect. A formation energy has the Fermi level there, and exchanges atoms with O₂ molecules. Atoms keep their numbers in the clean stack. The near atoms' places count from the defect's centre, with z across the layers. Each is at its periodic image nearest that, so a bond may cross the cell's edge. An IAO charge is an atom's charge in our DFT code's intrinsic atomic orbitals. A distortion includes any shift of whole layers against each other, which so small a cell can exaggerate.", "the_site_in_the_clean_stack_in_HSE06": {"atoms": [{"atom": "O124", "bonds_angstrom": ["Si 1.663", "Ga 2.208", "Ga 2.219", "Ga 2.266"], "bond_angles_degrees": [89.6, 90.4, 94.6, 120.8, 123.5, 127.9], "iao_charge": -0.82}], "distances_between_its_neighbours_angstrom": [3.14, 3.16, 3.29, 3.38, 3.43, 3.54]}, "band_edges_eV": {"HSE06": {"β-Ga₂O₃": {"valence": 0.0, "conduction": 4.19}, "amorphous SiO₂": {"valence": -0.86, "conduction": 6.62}}, "HISS": {"β-Ga₂O₃": {"valence": 0.0, "conduction": 5.35}, "amorphous SiO₂": {"valence": -0.9, "conduction": 7.64}}, "TASK": {"β-Ga₂O₃": {"valence": 0.0, "conduction": 4.22}, "amorphous SiO₂": {"valence": -0.95, "conduction": 7.54}}, "r²SCAN": {"β-Ga₂O₃": {"valence": 0.0, "conduction": 3.02}, "amorphous SiO₂": {"valence": -0.86, "conduction": 5.5}}, "G₀W₀ from HSE06, in the bulk crystal, on HSE06's scale, with no like correction to the defect's levels": {"known_error": "G₀W₀'s edges aren't shown to be better than the hybrids'. It has no vertex terms or vibrations, its gap of Si is 1.41 eV, or 26% over the 1.12 measured at room temperature, and a start from r²SCAN made seven crystals' gaps 6 to 15% narrower.", "β-Ga₂O₃": {"valence": -1.09, "conduction": 4.38}}}, "lowest held charges as the Fermi level rises through the gap of β-Ga₂O₃": {"HSE06": ["+2", "0"], "HISS": ["+2", "0"], "TASK": ["+2", "0"], "r²SCAN": ["+2", "0"]}, "charge_transition_levels": [{"charges": "+2/+1", "eV": {"HSE06": 3.74, "HISS": 4.52, "TASK": 3.34, "r²SCAN": 2.81}, "against β-Ga₂O₃": {"in the gap": ["HSE06", "HISS", "TASK", "r²SCAN"]}, "in_HSE06": {"both_charges_can_be_the_lowest": false, "note": "The two charges differ in their bonds, so the distortion and any relaxation energy include that rebonding, which may have a barrier.", "from the edges of β-Ga₂O₃, eV": {"over_valence": 3.74, "under_conduction": 0.46}, "from the edges of amorphous SiO₂, eV": {"over_valence": 4.59, "under_conduction": 2.88}, "at the fixed atoms of charge +1": {"vertical_level_eV": 2.4, "relaxation_energy_eV": 1.34}, "eV in a cell of twice the area": 3.71}}, {"charges": "+2/0", "eV": {"HSE06": 3.49, "HISS": 4.28, "TASK": 2.92, "r²SCAN": 2.59}, "against β-Ga₂O₃": {"in the gap": ["HSE06", "HISS", "TASK", "r²SCAN"]}, "in_HSE06": {"both_charges_can_be_the_lowest": true, "mass_weighted_distortion_angstrom_root_u": 12.0, "note": "The two charges differ in their bonds, so the distortion and any relaxation energy include that rebonding, which may have a barrier.", "from the edges of β-Ga₂O₃, eV": {"over_valence": 3.49, "under_conduction": 0.7}, "from the edges of amorphous SiO₂, eV": {"over_valence": 4.35, "under_conduction": 3.13}, "eV in a cell of twice the area": 3.52}}, {"charges": "+1/0", "eV": {"HSE06": 3.24, "HISS": 4.04, "TASK": 2.49, "r²SCAN": 2.37}, "against β-Ga₂O₃": {"in the gap": ["HSE06", "HISS", "TASK", "r²SCAN"]}, "in_HSE06": {"both_charges_can_be_the_lowest": false, "mass_weighted_distortion_angstrom_root_u": 14.9, "note": "The two charges differ in their bonds, so the distortion and any relaxation energy include that rebonding, which may have a barrier.", "from the edges of β-Ga₂O₃, eV": {"over_valence": 3.24, "under_conduction": 0.95}, "from the edges of amorphous SiO₂, eV": {"over_valence": 4.1, "under_conduction": 3.38}, "at the fixed atoms of charge +1": {"vertical_level_eV": 4.56, "relaxation_energy_eV": 1.32}, "at the fixed atoms of charge 0": {"vertical_level_eV": 1.6, "relaxation_energy_eV": 1.64}, "eV in a cell of twice the area": 3.32}}], "U = E(q+1) + E(q−1) − 2E(q), in eV, by q": {"+1": {"HSE06": -0.5, "HISS": -0.48, "TASK": -0.84, "r²SCAN": -0.44}}, "charge_states": [{"charge": "+2", "formation_energy_eV": {"HSE06": -1.0, "HISS": -2.09, "r²SCAN": 1.04}, "in_HSE06": {"net_spin_moment_mu_B": 0, "atoms": [{"atom": "Si165", "bonds_angstrom": {"O189": 1.602, "O235": 1.604, "O227": 1.615, "O187": 1.778}, "bond_angles_degrees": [101.6, 107.7, 108.2, 108.9, 113.4, 116.2], "iao_charge": 1.85, "iao_charge_in_the_clean_stack": 1.83}, {"atom": "Ga46", "bonds_angstrom": {"O108": 1.852, "O113": 1.92, "O142": 1.93, "O102": 2.018, "O129": 2.09}, "iao_charge": 1.14, "iao_charge_in_the_clean_stack": 1.12}, {"atom": "Ga53", "bonds_angstrom": {"O95": 1.834, "O138": 1.843, "O116": 1.919, "O137": 1.943, "O113": 2.234}, "iao_charge": 1.14, "iao_charge_in_the_clean_stack": 1.12}, {"atom": "Ga47", "bonds_angstrom": {"O103": 1.837, "O125": 1.855, "O116": 1.984, "O102": 2.016, "O144": 2.084}, "iao_charge": 1.13, "iao_charge_in_the_clean_stack": 1.12}, {"atom": "Ga59", "bonds_angstrom": {"O149": 1.767, "O141": 1.814, "O137": 1.837, "O224": 2.299}, "bond_angles_degrees": [78.4, 88.3, 107.5, 109.7, 125.2, 149.9], "iao_charge": 1.18, "iao_charge_in_the_clean_stack": 1.16}, {"atom": "O220", "bonds_angstrom": {"Si174": 1.615, "Si182": 1.63}, "bond_angles_degrees": [137.1], "iao_charge": -0.9, "iao_charge_in_the_clean_stack": -0.84}], "distances_across_the_defect_angstrom": {"Ga53–Ga47": 3.4, "Ga46–Ga53": 3.42, "Ga46–Ga47": 3.51, "Si165–Ga46": 4.76, "Si165–Ga53": 5.0, "Si165–Ga47": 5.11}, "new_bonds_angstrom": {"Si165–O187": 1.78}, "broken_bonds_angstrom": {"Ga59–O220": 2.84}, "largest_move_of_a_host_atom_angstrom": {"within 5 Å": 1.49, "beyond": 0.57}, "included_correction_for_periodic_images_eV": 0.56, "near_atoms_angstrom": {"Ga53": [-1.33, 1.31, -1.54], "Ga46": [1.98, 0.46, -1.36], "Ga47": [-0.53, -1.99, -1.37], "O102": [1.32, -1.37, -1.88], "O116": [-1.28, -0.43, -2.34], "O142": [2.7, -0.56, 0.12], "O138": [-0.62, 2.69, -0.54], "O137": [-2.74, 0.72, -0.35], "O129": [1.91, 2.15, -0.13], "O113": [0.73, 1.49, -2.39], "O227": [0.75, -1.11, 2.62], "O235": [0.97, 1.6, 2.33], "O144": [0.52, -2.95, 0.15], "O125": [-2.14, -2.11, -0.45], "Si165": [0.29, 0.36, 3.1], "Ga56": [2.16, -2.28, -0.27], "O189": [-1.31, 0.43, 3.1], "O95": [-2.2, 2.35, -2.77], "O108": [3.46, 0.92, -2.37], "O103": [-1.01, -3.4, -2.44], "Ga59": [-3.93, 2.03, 0.16], "Si174": [-2.83, 0.41, 3.7], "O187": [0.86, 0.39, 4.78], "O149": [-3.28, 3.62, -0.26], "O220": [-3.78, 1.47, 2.94], "O141": [4.99, 1.44, -0.26], "Si182": [5.21, 1.77, 2.82], "O224": [5.39, 3.04, 1.78]}}, "change of HSE06's formation energy in a cell of twice the area, eV": -0.06}, {"charge": "+1", "formation_energy_eV": {"HSE06": 2.74, "HISS": 2.43, "r²SCAN": 3.85}, "in_HSE06": {"net_spin_moment_mu_B": 1, "atoms": [{"atom": "Si165", "bonds_angstrom": {"O189": 1.598, "O235": 1.6, "O227": 1.612, "O187": 1.802}, "bond_angles_degrees": [100.8, 107.0, 107.1, 109.6, 114.2, 116.8], "iao_charge": 1.85, "iao_charge_in_the_clean_stack": 1.83}, {"atom": "Ga46", "bonds_angstrom": {"O108": 1.928, "O142": 1.988, "O113": 2.023, "O102": 2.069, "O129": 2.159}, "iao_charge": 0.93, "iao_charge_in_the_clean_stack": 1.12}, {"atom": "Ga53", "bonds_angstrom": {"O138": 1.873, "O95": 1.896, "O116": 1.945, "O137": 1.946, "O113": 2.089}, "iao_charge": 1.07, "iao_charge_in_the_clean_stack": 1.12}, {"atom": "Ga47", "bonds_angstrom": {"O125": 1.86, "O103": 1.867, "O116": 1.988, "O102": 2.003, "O144": 2.137}, "iao_charge": 1.07, "iao_charge_in_the_clean_stack": 1.12}, {"atom": "Ga59", "bonds_angstrom": {"O149": 1.778, "O141": 1.811, "O137": 1.812, "O104": 2.117}, "bond_angles_degrees": [83.0, 84.0, 115.1, 115.1, 123.7, 126.6], "iao_charge": 1.16, "iao_charge_in_the_clean_stack": 1.16}, {"atom": "O220", "bonds_angstrom": {"Si174": 1.593, "Si182": 1.616}, "bond_angles_degrees": [140.8], "iao_charge": -0.91, "iao_charge_in_the_clean_stack": -0.84}], "distances_across_the_defect_angstrom": {"Ga46–Ga53": 3.12, "Ga53–Ga47": 3.27, "Ga46–Ga47": 3.28, "Si165–Ga46": 4.57, "Si165–Ga53": 4.96, "Si165–Ga47": 5.12}, "new_bonds_angstrom": {"Ga59–O104": 2.12, "Si165–O187": 1.8}, "broken_bonds_angstrom": {"Ga59–O220": 3.65}, "largest_move_of_a_host_atom_angstrom": {"within 5 Å": 1.52, "beyond": 0.72}, "hirshfeld_spins": {"Ga46": 0.28, "Ga53": 0.11, "Ga47": 0.1, "O113": 0.06}, "hyperfine_couplings_MHz": [{"atom": "Ga46", "isotope": "Ga-69", "isotropic": 2304.8, "principal_values": [2265.5, 2266.6, 2382.2]}, {"atom": "Ga47", "isotope": "Ga-69", "isotropic": 299.1, "principal_values": [288.4, 289.3, 319.5]}, {"atom": "Ga53", "isotope": "Ga-69", "isotropic": 290.9, "principal_values": [278.4, 279.3, 315.2]}, {"atom": "O102", "isotope": "O-17", "isotropic": -156.5, "principal_values": [-170.6, -150.1, -148.7]}], "localised_orbitals": [{"eV": 2.94, "spin": "up", "filling": 1.0, "share_on_the_near_atoms": 0.81, "largest_shares": {"Ga46": 0.27, "Ga53": 0.09, "Ga47": 0.08, "O102": 0.07}}, {"eV": 4.21, "spin": "down", "filling": 0.0, "share_on_the_near_atoms": 0.47, "largest_shares": {"Ga46": 0.12, "Ga47": 0.06, "Ga53": 0.05, "O102": 0.04}}], "included_correction_for_periodic_images_eV": 0.19, "near_atoms_angstrom": {"Ga46": [1.79, 0.38, -1.21], "Ga53": [-1.19, 1.23, -1.56], "Ga47": [-0.5, -1.96, -1.35], "O102": [1.37, -1.52, -1.92], "O116": [-1.29, -0.5, -2.44], "O142": [2.75, -0.64, 0.2], "O138": [-0.65, 2.71, -0.55], "O137": [-2.73, 0.69, -0.51], "O227": [0.74, -1.05, 2.65], "O129": [1.94, 2.23, -0.12], "O113": [0.68, 1.55, -2.44], "O144": [0.52, -2.98, 0.22], "O125": [-2.12, -2.13, -0.46], "O235": [1.0, 1.66, 2.35], "Si165": [0.29, 0.44, 3.1], "Ga56": [2.16, -2.33, -0.22], "O189": [-1.3, 0.53, 3.14], "O108": [3.33, 0.84, -2.28], "O95": [-2.2, 2.28, -2.77], "O103": [-0.96, -3.43, -2.4], "Ga59": [-3.98, 2.01, -0.47], "Si174": [-2.81, 0.49, 3.77], "O187": [0.86, 0.46, 4.81], "O149": [-3.35, 3.64, -0.19], "O141": [4.91, 1.44, -0.18], "O220": [-3.79, 1.58, 3.15], "O104": [-4.84, 2.87, -2.2], "Si182": [5.22, 1.82, 2.84]}}, "change of HSE06's formation energy in a cell of twice the area, eV": -0.08, "higher_forms_without_the_electronic_search": {"r²SCAN": [{"eV_higher": 0.11, "net_spin_moment_mu_B": 1}]}}, {"charge": "0", "formation_energy_eV": {"HSE06": 5.98, "HISS": 6.48, "r²SCAN": 6.22}, "in_HSE06": {"net_spin_moment_mu_B": 0, "atoms": [{"atom": "Si165", "bonds_angstrom": {"O227": 1.67, "O189": 1.677, "O235": 1.685}, "bond_angles_degrees": [100.4, 103.8, 108.6], "iao_charge": 1.24, "iao_charge_in_the_clean_stack": 1.83}, {"atom": "Ga46", "bonds_angstrom": {"O108": 1.918, "O142": 1.934, "O113": 1.941, "O102": 2.034, "O129": 2.049}, "iao_charge": 1.04, "iao_charge_in_the_clean_stack": 1.12}, {"atom": "Ga53", "bonds_angstrom": {"O138": 1.853, "O95": 1.9, "O137": 1.913, "O116": 1.939, "O113": 2.244}, "iao_charge": 1.04, "iao_charge_in_the_clean_stack": 1.12}, {"atom": "Ga47", "bonds_angstrom": {"O125": 1.861, "O103": 1.897, "O116": 1.976, "O144": 2.033, "O102": 2.071}, "iao_charge": 1.04, "iao_charge_in_the_clean_stack": 1.12}], "distances_across_the_defect_angstrom": {"Ga46–Ga53": 3.23, "Ga53–Ga47": 3.24, "Ga46–Ga47": 3.38, "Si165–Ga53": 3.38, "Si165–Ga46": 3.39, "Si165–Ga47": 3.49}, "largest_move_of_a_host_atom_angstrom": {"within 5 Å": 0.11, "beyond": 0.07}, "localised_orbitals": [{"eV": 2.14, "spin": "both", "filling": 1.0, "share_on_the_near_atoms": 0.91, "largest_shares": {"Si165": 0.41, "O235": 0.07}}], "included_correction_for_periodic_images_eV": 0.0, "near_atoms_angstrom": {"Si165": [-0.04, 0.14, 1.56], "Ga53": [-1.27, 1.26, -1.38], "Ga46": [1.85, 0.47, -1.23], "Ga47": [-0.56, -1.89, -1.22], "O235": [0.79, 1.55, 1.98], "O102": [1.33, -1.38, -1.89], "O116": [-1.32, -0.44, -2.33], "O227": [0.65, -1.15, 2.37], "O142": [2.71, -0.57, 0.16], "O189": [-1.5, 0.27, 2.38], "O137": [-2.78, 0.73, -0.33], "O138": [-0.6, 2.77, -0.55], "O113": [0.71, 1.52, -2.4], "O144": [0.5, -2.96, 0.15], "O129": [1.99, 2.25, -0.23], "O125": [-2.22, -2.11, -0.4], "Ga56": [2.13, -2.27, -0.23], "O95": [-2.16, 2.29, -2.71], "O108": [3.42, 0.9, -2.26], "O103": [-1.01, -3.33, -2.37]}}, "change of HSE06's formation energy in a cell of twice the area, eV": 0.0, "higher_forms_without_the_electronic_search": {"r²SCAN": [{"eV_higher": 0.35, "net_spin_moment_mu_B": 0, "new_bonds_angstrom": {"Ga46–Ga53": 2.7, "Ga59–O104": 2.09, "Si165–O187": 1.8}, "broken_bonds_angstrom": {"Ga46–O102": 2.63, "Ga46–O108": 3.28, "Ga46–O113": 2.43, "Ga50–O128": 2.37, "Ga59–O220": 3.73}}, {"eV_higher": 0.46, "net_spin_moment_mu_B": 0, "new_bonds_angstrom": {"Ga59–O104": 2.09, "Si165–O187": 1.82}, "broken_bonds_angstrom": {"Ga59–O220": 3.69}}]}}], "to_add_to_HSE06's_formation_energies_eV": {"with O from β-Ga₂O₃ that is in equilibrium with the element Ga": -3.27}, "agreement_of_the_functionals": {"formation_energies_of_one_sign": "2 of 3"}, "run_times": ["r²SCAN relaxation in our DFT code (249 atoms): 51 s on 16 vCPUs (AMD EPYC).", "search of the defect's forms with the learned potential PET-MAD, 2 runs (248 atoms): 311 to 338 s each on 16 vCPUs (AMD EPYC, Intel Xeon).", "r²SCAN single point with a search for lower states in our DFT code (249 atoms): 101 s on 16 vCPUs (AMD EPYC).", "r²SCAN rough single points on the proposed forms in our DFT code, 4 runs (248 atoms): 55 to 132 s each on 16 vCPUs (AMD EPYC, AMD EPYC 9755).", "r²SCAN relaxation in our DFT code, 15 runs (248 to 249 atoms): 11 to 19 s each on one H100.", "relaxations with a learned potential, and not DFT, 6 runs (248 atoms): 7 to 17 s each on one shared H100.", "r²SCAN single point with a search for lower states in our DFT code, 3 runs (248 atoms): 12 to 15 s each on one H100.", "HSE06 relaxation in our DFT code (249 atoms): 293 s on 16 vCPUs (AMD EPYC).", "HSE06 single point with a search for lower states in our DFT code (249 atoms): 37 s on one H200.", "HSE06 relaxation in our DFT code, 6 runs (248 to 497 atoms): 15 to 79 s each on one H100.", "HSE06 single point with a search for lower states in our DFT code, 6 runs (248 atoms): 34 to 59 s each on one H100.", "HISS single point with a search for lower states in our DFT code, 4 runs (248 to 249 atoms): 49 to 61 s each on one H100.", "TASK single point with a search for lower states in our DFT code, 3 runs (248 atoms): 12 to 16 s each on one H100.", "TASK single point with a search for lower states in our DFT code (249 atoms): 143 s on 16 vCPUs (AMD EPYC).", "HSE06 relaxation in our DFT code (498 atoms): 26 s on one H200."]}